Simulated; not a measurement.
{"formula": "Ag7Al3", "space_group": "Pmm2", "property": "Bader charges", "method": {"name": "r²SCAN, with Bader's analysis of the density", "program": "our DFT code", "known_error": "In our tests on over 100 crystals, our DFT code's and VASP's mean charges of an element differed by 0.01 e in the median, and by about 0.3 e at most, in perchlorates, where our DFT code's match a calculation with all the electrons."}, "notes": ["Sites are numbered by element in the order of the structure's list, and are given only where an element's atoms differ by 0.05 e or more.", "A Bader charge is not an oxidation state: in a salt it's usually smaller, and in an alloy it also counts how the atoms share the space.", "Our own script averages the atoms' charges, and gives any maximum of the density on a bond between two like atoms of a non-metal or metalloid to those atoms.", "Electrons between the atoms, as in an electride, count as an atom's unless the density has a maximum there."], "values": {"mean_charges_e": {"Ag": -0.32, "Al": 0.74}, "charges_of_unlike_sites_e": {"Ag1": -0.9, "Ag2": -0.43, "Ag3": -0.01, "Ag4": -0.11, "Ag5": -0.1, "Ag6": -0.01, "Ag7": -0.66, "Al1": 0.78, "Al2": 0.82, "Al3": 0.62}, "mean_basin_volumes_Å3": {"Ag": 18.4, "Al": 12.9}}, "structure": {"cell": {"a": 2.94, "b": 4.007, "c": 14.24}, "sites": [["Ag", "1a", 0, 0, 0], ["Ag", "1a", 0, 0, 0.1993], ["Ag", "1a", 0, 0, 0.4077], ["Ag", "1a", 0, 0, 0.6132], ["Ag", "1d", 0.5, 0.5, 0.3053], ["Ag", "1d", 0.5, 0.5, 0.511], ["Ag", "1d", 0.5, 0.5, 0.7198], ["Al", "1a", 0, 0, 0.8071], ["Al", "1d", 0.5, 0.5, 0.1091], ["Al", "1d", 0.5, 0.5, 0.9097]], "relaxed_in": "r²SCAN", "starting_structure": "a calculated one from the Alexandria database"}, "ground_state": {"method": "r²SCAN", "program": "our DFT code", "energy_above_hull_meV_per_atom": 53, "magnetic_order": "none"}, "notes_on_the_results": {"notes": ["The remaining notes are on the crystal's structure and ground state.", "Another structure of this formula, one from Alexandria in space group C2/m, lies 24 meV per atom below the crystal."]}, "run_times": {"this_property": ["Our DFT code, r²SCAN single point with Bader charges (10 atoms, 588 k-points): 65 s on 4 vCPUs (Intel Xeon)."]}}